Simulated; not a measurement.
{"formula": "Hf6MnIn2", "space_group": "P-62m", "property": "relaxed structure and formation energy", "method": {"name": "r²SCAN", "program": "dft", "known_error": "On magnetic metals in our tests, it missed measured formation enthalpies by 0.08 eV per atom and volumes by 2% on average. Its competing phases and elements may have used any of our builds. Put on one zero, their energies agreed within 0.13 meV per atom in nine of ten, but about one magnetic run in fifty ended in another state."}, "notes": ["A learned potential took the relaxation's first steps, and DFT finished it. No distortion of lower symmetry was looked for, except any that an order of spins or orbitals brings, so the crystal may be unstable against one.", "The values with spin–orbit coupling rest on a further run, with no atom moved and the spins started along c. All the others leave it out.", "The hull is built from a list of measured and predicted phases of these elements, in the same method. Most of those were relaxed by a learned potential and then loosely by DFT, which in a few left the potential's cell as it was.", "In our tests the cohesive energies of 22 transition metals missed by 0.4 eV per atom on average, and a compound carries its elements' errors in proportion.", "The states at the Fermi level are averaged over about 0.1 eV.", "A label such as Hf1 counts that element's sites, in the structure's order.", "Our list of phases has no other structure of this formula, so none was compared.", "r²SCAN can give a metal moments that are too large, or that the real one lacks, and can choose the wrong order."], "structure": {"cell": {"a": 8.083, "c": 3.362}, "sites": [["Hf", "3f", 0.3701, 0, 0], ["Hf", "3g", 0.7474, 0, 0.5], ["Mn", "1a", 0, 0, 0], ["In", "2d", "1/3", "2/3", 0.5]], "relaxed_in": "r²SCAN", "before_relaxation": {"source": "a calculated one from the Alexandria database", "space_group": "P-62m", "cell": {"a": 8.081, "c": 3.361}, "sites": [["Hf", "3f", 0.3688, 0, 0], ["Hf", "3g", 0.7547, 0, 0.5], ["Mn", "1a", 0, 0, 0], ["In", "2d", "1/3", "2/3", 0.5]]}}, "values": {"formation_energy_eV_per_atom": -0.167, "energy_above_hull_meV_per_atom": 26, "cohesive_energy_eV_per_atom": 5.3, "band_gap_eV": 0.0, "states_at_fermi_level_per_eV_per_atom": 0.62, "unenhanced_sommerfeld_coefficient_mJ_per_K2_per_mol_of_atoms": 1.47, "density_g_per_cm3": 11.83, "volume_Å3_per_atom": 21.13, "magnetic_order": "antiferromagnetic", "kind_of_order_is_decided_in_this_method": true, "net_moment_μB_per_formula_unit": 0.0, "formation_energy_with_spin_orbit_eV_per_atom": -0.17, "band_gap_with_spin_orbit_eV": 0.0, "states_at_fermi_level_with_spin_orbit_per_eV_per_atom": 0.62, "dimensions_of_bonding": 3, "is_polar": false, "nearest_neighbours_Å": {"Hf–Mn": 2.64, "Hf–In": 3.06}, "neighbours": {"Hf1": "1 Mn at 2.99 Å, 4 In at 3.06 Å and 8 Hf (4 at 3.14, 2 at 3.36 and 2 at 3.48 Å)", "Hf2": "2 Mn at 2.64 Å (79° apart), 2 In at 3.07 Å and 10 Hf at 3.14 to 3.54 Å", "Mn": "9 Hf (6 at 2.64 and 3 at 2.99 Å)", "In": "9 Hf (6 at 3.06 and 3 at 3.07 Å) and 2 In at 3.36 Å"}, "shortest_distances_of_other_pairs_Å": {"Mn–Mn": 3.36}, "lowest_mixture_of_other_formulas": [{"formula": "Hf3In", "space_group": "I4/mmm", "share_of_atoms": 0.667, "formation_energy_eV_per_atom": -0.185, "structure_is_by_analogy": true}, {"formula": "Hf2In", "space_group": "I4/mmm", "share_of_atoms": 0.167, "formation_energy_eV_per_atom": -0.22, "structure_is_by_analogy": true}, {"formula": "HfMn2", "space_group": "P6_3/mmc", "share_of_atoms": 0.167, "formation_energy_eV_per_atom": -0.192, "structure_is_from": "the Materials Project"}], "energy_above_that_mixture_meV_per_atom": 26}, "notes_on_the_results": {"notes": ["The formation energy is relative to hcp Hf, antiferromagnetic δ-Mn (lower in r²SCAN than its usual form) and tetragonal In."]}, "run_times": {"relaxation_and_ground_state": ["The learned potential PET-OMat, first guess at the structure, which DFT may not use (9 atoms): 8 s on 4 vCPUs (AMD EPYC).", "r²SCAN single point, 13 runs (9 atoms): from 17 s (300 k-points, light settings) to 1.9 min (540 k-points, spin-polarised) on 4 vCPUs (AMD EPYC), summing to 12 min.", "r²SCAN single point, 12 runs (spin-polarised): from 26 s (18 atoms, 150 k-points, light settings) to 4.3 min (36 atoms, 144 k-points, light settings) on 16 vCPUs (AMD EPYC), summing to 17 min.", "r²SCAN relaxation, 8 runs (spin-polarised): from 23 s (9 atoms, 275 k-points, 6 steps) to 1.8 min (18 atoms, 120 k-points, 6 steps) on 16 vCPUs (AMD EPYC), summing to 6.3 min.", "r²SCAN single point with band energies (18 atoms, 240 k-points, bands at 115 k-points, spin-polarised): 95 s on 16 vCPUs (AMD EPYC).", "r²SCAN single point with density of states (18 atoms, 75 k-points, 600-point k-mesh for the density of states, spin-polarised): 67 s on 16 vCPUs (AMD EPYC).", "r²SCAN+SOC single point with density of states (18 atoms, 75 k-points, 600-point k-mesh for the density of states): 4.2 min on 16 vCPUs (AMD EPYC).", "Together these used 8.8 vCPU-hours."]}}